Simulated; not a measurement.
{"formula": "Sr2Pt3ZnAs4", "space_group": "P-4m2", "property": "orbital make-up of the electronic states", "method": {"name": "r²SCAN, with Löwdin's projections of the states", "program": "our DFT code", "known_error": "In our tests on 61 crystals, our DFT code and VASP agreed within 0.05 eV on a centre and 1 point on a share nine times in ten, but another choice of orbitals often changes a share by 10 to 60% of itself, and typically moves a centre by 0.1 eV, or by 0.3 for an early metal's d and 0.7 for a metal's p."}, "notes": ["Our DFT code projects the states on free atoms' orbitals, made orthogonal by Löwdin's method, and our own script averages over energy, so counts and shares are approximate.", "A shell's centre is the mean energy of the middle 80% of its filled states, over all its element's atoms, and its marks are the means around their 10% and 90% points. Its count includes its share of the bonds, so a formally empty shell has one too.", "In our tests against measurement (in arXiv:1505.05245 and arXiv:2007.11150), r²SCAN put the d states of Zn and Cd 1.6 to 3.2 eV too high.", "Energies are from the Fermi level, and states are counted down to −12 eV, or −17 for Zn 3d, As 4s and As 4p. A shell may have gaps between its marks, so its centre is a mean and needn't be a level. Weight in a distant band can pull a mark far out, and the centre too.", "Densities of states are of both spins, and are converged to about 5%, except beside narrow peaks and in dips. Those at the Fermi level are averaged over about 0.1 eV, so beside a steep edge they take in its tail.", "The rest of the states lies in shells that aren't named, such as most elements' outer s, or in no orbital, as between the atoms. Most metals' empty p shells aren't projected on, so their neighbours' counts and shares take in part of that weight.", "The empty d shell of Sr is projected on for the shares, and not for the counts.", "The d shell of Sr is wide enough to take in part of the neighbours' states, so its weight at the Fermi level can be too high.", "These states are calculated without spin–orbit coupling, which would split Pt 5d."], "structure": {"cell": {"a": 4.443, "c": 10.194}, "sites": [["Sr", "2g", 0, 0.5, 0.2551], ["Pt", "1a", 0, 0, 0], ["Pt", "2g", 0, 0.5, 0.6173], ["Zn", "1b", 0.5, 0.5, 0], ["As", "1c", 0.5, 0.5, 0.5], ["As", "1d", 0, 0, 0.5], ["As", "2g", 0, 0.5, 0.8638]], "relaxed_in": "r²SCAN", "starting_structure": "a calculated one from the Alexandria database"}, "values": {"filled_shells": {"Pt 5d": {"electrons_per_atom": 9.0, "centre_eV": -3.69, "lower_mark_eV": -5.8, "upper_mark_eV": -1.5}, "Zn 3d": {"electrons_per_atom": 10.0, "centre_eV": -7.93, "lower_mark_eV": -8.0, "upper_mark_eV": -7.7}, "As 4s": {"electrons_per_atom": 1.8, "centre_eV": -11.57, "lower_mark_eV": -13.1, "upper_mark_eV": -4.3}, "As 4p": {"electrons_per_atom": 3.9, "centre_eV": -4.07, "lower_mark_eV": -6.8, "upper_mark_eV": -0.9}}, "states_at_the_fermi_level_per_eV_per_atom": 0.24, "mean_states_per_eV_per_atom_in_ranges_from_the_fermi_level": {"−1.5 to 0 eV": 0.46, "−0.3 to 0 eV": 0.27, "0 to 0.3 eV": 0.25, "0 to 1.5 eV": 0.29}, "shares_at_the_fermi_level_percent": {"As 4p": 43, "Pt 5d": 28, "Sr 4d": 12, "As 4s": 4, "the rest": 12}, "states_at_the_fermi_level_per_eV_per_atom_of_its_element": {"Sr 4d": 0.14, "Pt 5d": 0.22, "Zn 3d": 0.007, "As 4s": 0.026, "As 4p": 0.25}}, "ground_state": {"method": "r²SCAN", "program": "our DFT code", "energy_above_hull_meV_per_atom": 106, "magnetic_order": "none"}, "notes_on_the_results": {"notes": ["Within 1.5 eV of the Fermi level the density of states, per eV and atom and averaged over about 0.1 eV, is highest (0.63) at −1.35 eV. Within 1.5 eV of the Fermi level it is lowest (0.24) at the Fermi level."]}, "run_times": {"this_property": ["Our DFT code, r²SCAN single point with density of states, 2 runs (10 atoms, 256 k-points, 1,575-point k-mesh for the density of states): 30 to 45 s each on 16 vCPUs.", "Of these, the runs added for the analysis of the shells (methods run: r²SCAN) used 8.0 vCPU-minutes.", "Of these, the runs added for the analysis of the Fermi level (methods run: r²SCAN) used 12 vCPU-minutes.", "A calculation may also rest on runs that weren't added for it."]}}